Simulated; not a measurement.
{"formula": "Ru", "space_group": "P6_3/mmc", "property": "dilute substitutional solute", "of": {"solute": "Pd"}, "method": {"name": "r²SCAN supercell, relaxed in a fixed cell and corrected for its strain", "program": "dft", "known_error": "In pure non-magnetic metals, plain r²SCAN missed 22 measured heats of solution by 0.13 eV on average and up to 0.5, 32 changes of volume by 0.6 Å³ and up to 3.8, with transition metals' the worst, and 18 bindings with a vacancy by 0.07 eV and up to 0.2, and all three heats at saturation were 0.3 to 0.7 eV too high."}, "notes": ["One atom of Pd took the place of one of Ru in a supercell of 48 atoms that repeats every 9.4 Å, and the atoms were relaxed in the fixed cell.", "No site between the atoms was calculated. Each relaxation kept its starting symmetry, so a lower form with less would have been missed. Zero-point motion and the entropy of vibrations are left out."], "values": {"replaces": "Ru", "heat_of_solution_from_its_element_eV": 0.65, "heat_of_solution_at_saturation_eV": 0.65, "change_of_volume_Å3_per_solute_atom": 1.2, "strongest_binding_with_a_neighbouring_vacancy_eV": 0.25}, "structure": {"cell": {"a": 2.704, "c": 4.261}, "sites": [["Ru", "2c", "1/3", "2/3", 0.25]], "relaxed_in": "r²SCAN", "starting_structure": "a measured one from the Crystallography Open Database"}, "ground_state": {"method": "r²SCAN", "program": "dft", "energy_above_hull_meV_per_atom": 0, "magnetic_order": "none"}, "notes_on_the_results": {"notes": ["Its heat of solution is 0.65 eV, counted from fcc Pd (space group Fm-3m, ferromagnetic in r²SCAN, unlike the real metal; the moments lower it by about 10 meV per atom). None of the compounds of Pd that were calculated would form first, so the heat at saturation is the same. The higher that is, the less dissolves.", "Relaxing moves the nearest atoms: 12 Ru by 0.03 Å outwards on average. By the cell's stress and the host's bulk modulus, each atom of Pd would swell the crystal by 1.2 Å³, or 9% of a mean atom's volume. The Pd has next to no moment.", "Its binding energy with a vacancy of Ru at 2.70 Å is 0.25 eV, so they attract. There the Pd moves 0.05 Å towards the empty site. With other neighbours it is 0.24 eV for Ru at 2.64 Å. Each is counted from the solute and the vacancy in cells of their own, with every cell corrected for its strain."]}, "run_times": {"this_property": ["Choice of a supercell: 3 s on 16 vCPUs (AMD EPYC).", "r²SCAN single point, 3 runs (2 atoms, 5,184 k-points): 7 to 11 s each on 4 vCPUs (AMD EPYC), summing to 25 s.", "r²SCAN single point, 10 runs: from 47 s (48 atoms, 3×3×3 k-mesh, spin-polarised) to 6.8 min (47 atoms, 6×6×6 k-mesh) on 16 vCPUs (AMD EPYC), summing to 24 min.", "r²SCAN relaxation in a fixed cell, 8 runs (3×3×3 k-mesh): from 27 s (48 atoms, 4 steps) to 85 s (47 atoms, 5 steps) on 16 vCPUs (AMD EPYC), summing to 6.5 min.", "Together these used 8.2 vCPU-hours.", "Its runs, timed or not, include those on the perfect crystal, but not any shared ones behind its elements' energies and its competing phases."]}}